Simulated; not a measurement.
{"material": "monolayer WSSe (Se side down) on CoSi₂(111)", "family": "contacts to monolayer semiconductors", "design": {"channel": "Se-down-WSSe", "contact": "CoSi2", "face": null}, "system": "monolayer WSSe (Se side down) on CoSi₂(111)", "channel": "WSSe (Se side down)", "contact": "CoSi₂", "contact_structure": "fluorite", "contact_face": "(111)", "method": "One unstrained sheet on a slab of the contact, relaxed in r²SCAN+rVV10 by our DFT code, with 0.1 eV of Gaussian smearing, from a structure that the learned potential PET-MAD had chosen and relaxed. The free sheet's HSE06 band edges, with spin–orbit shifts from r²SCAN in VASP, are placed by the electrostatic potential at the sheet's innermost atoms. The values are the cells' weighted mean.", "check_against_measurements": {"summary": "Against published spectra of 18 monolayers on clean conductors (such as those of Bruix et al.), hole barriers were 0.20 eV off (root mean square, and 0.64 at worst), and the change from one channel to another 0.13 eV off, while three monolayer transistors' electron barriers (Xing et al. and Liu et al.) were 0.16 to 0.63 eV under the calculated ones. The change from one contact to another is much less sure: in those spectra it was 0.23 eV off, no better than predicting no change (0.20), and in devices, mostly of thicker flakes that were calculated as one sheet, it was 0.34 eV off against 0.42, a gain that rests on one laboratory's series, with only 5 of 14 large calculated changes measured at half their size or more. One more measured contact gave no result, as its relaxation didn't settle. A later comparison, with one spectrum each of MoSSe, WSSe, PtTe₂, phosphorene, arsenene and PbI₂ (such as that of Sakano et al.), was worse: their hole barriers were 0.38 eV off (0.73 for phosphorene), and a change of channel 0.41 eV, against 0.73 for predicting none. Beyond those, only the dichalcogenides of Mo and W, PtSe₂, InSe and GaSe were compared. The other properties, the metallic compounds and most of the other contacts weren't.", "properties": {"electron barrier": {"bar": "missed, with an error of 0.23 eV in a change of contact in spectra, against 0.20 for predicting no change, though it met the bar in devices and, over all the spectra, for a change of channel", "least_change_taken_as_resolved": "0.45 eV"}, "hole barrier": {"bar": "missed, with an error of 0.23 eV in a change of contact in spectra, against 0.20 for predicting no change, though it met the bar in devices and, over all the spectra, for a change of channel", "least_change_taken_as_resolved": "0.45 eV"}}, "failed": {"a barrier's change between two contacts, against spectra": "an error in a change of 0.23 eV, against a bar of 0.40 and 0.20 for predicting no change, though it beat that against devices"}}, "limits": "This is an ideal, clean and static contact to an undoped sheet, unlike a metal that is evaporated straight onto one. The free sheet's edges are moved rigidly, which leaves out the contact's screening of the gap and the mixing of their states. Barriers read from transistors can be far lower. Only pure Fe, Co and Ni have spin, and no charge density wave is looked for, though a contact's free top layer can relax into one. The sheet can shift one thin slab's work function by up to about 0.3 eV.", "notes": ["its edges are moved with the potential at its middle, so once carriers enter a band that lies on one side, the barriers can be off by about 0.3 eV"], "definitions": "The electron barrier is the sheet's conduction edge less the Fermi level, and the hole barrier the Fermi level less its valence edge. The spacing is between the two facing planes of atoms. The work of separation parts the two without letting either relax.", "free_sheet": {"structure": "Janus 2H", "lattice_A": [3.233, 3.233], "ionisation_energy_eV": 5.216, "electron_affinity_eV": 3.286}, "values": {"electron_barrier_eV": 1.665, "hole_barrier_eV": 0.265, "work_function_of_slab_underside_eV": 5.289, "vacuum_level_change_on_adding_sheet_eV": 0.39, "rigid_work_of_separation_J_per_m2": 0.372, "spacing_between_outer_planes_A": 3.247}, "cells": [{"contact_thickness": "9 planes", "contact_strains": [-0.0052, -0.0052], "area_A2": 36.21, "weight": 0.5, "values": {"electron_barrier_eV": 1.704, "hole_barrier_eV": 0.226, "work_function_of_slab_underside_eV": 5.355, "vacuum_level_change_on_adding_sheet_eV": 0.364, "rigid_work_of_separation_J_per_m2": 0.367, "spacing_between_outer_planes_A": 3.25}, "largest_force_eV_per_A": 0.006, "structure_from_learned_potential": {"cell_A": [[6.466, 0.0, 0.0], [-3.233, 5.6, 0.0], [0.0, 0.0, 28.099]], "symbols": ["W", "S", "Se", "W", "S", "Se", "W", "S", "Se", "W", "S", "Se", "Si", "Si", "Si", "Co", "Co", "Co", "Si", "Si", "Si", "Si", "Si", "Si", "Co", "Co", "Co", "Si", "Si", "Si", "Si", "Si", "Si", "Co", "Co", "Co", "Si", "Si", "Si"], "positions_A": [[-0.257, 0.733, 19.567], [-0.255, 2.6, 21.099], [-0.25, 2.601, 17.873], [-1.872, 3.532, 19.565], [-1.873, 5.398, 21.099], [-1.874, 5.4, 17.875], [2.977, 0.733, 19.567], [2.978, 2.6, 21.099], [2.98, 2.598, 17.87], [1.361, 3.534, 19.566], [1.36, 5.399, 21.1], [1.36, 5.4, 17.87], [0.0, -0.006, 14.458], [3.236, 1.863, 14.461], [0.003, 3.728, 14.459], [2.157, 3.726, 13.832], [-1.073, 5.593, 13.835], [-1.078, 1.858, 13.833], [1.078, 1.86, 13.044], [-2.154, 3.727, 13.044], [1.08, 5.592, 13.039], [2.155, 3.733, 11.535], [-1.078, 5.6, 11.535], [5.388, 1.867, 11.535], [1.078, 1.867, 10.74], [-2.155, 3.733, 10.74], [1.078, 5.6, 10.74], [0.0, 0.0, 9.94], [3.233, 1.867, 9.94], [0.0, 3.733, 9.94], [1.078, 1.867, 8.429], [4.311, 3.733, 8.429], [4.311, 0.0, 8.429], [0.0, 0.0, 7.63], [3.233, 1.867, 7.63], [0.0, 3.733, 7.63], [2.155, 3.733, 7.0], [-1.078, 5.6, 7.0], [5.388, 1.867, 7.0]]}, "structure_after_dft": {"cell_A": [[6.466, 0.0, 0.0], [-3.233, 5.6, 0.0], [0.0, 0.0, 28.099]], "symbols": ["W", "S", "Se", "W", "S", "Se", "W", "S", "Se", "W", "S", "Se", "Si", "Si", "Si", "Co", "Co", "Co", "Si", "Si", "Si", "Si", "Si", "Si", "Co", "Co", "Co", "Si", "Si", "Si", "Si", "Si", "Si", "Co", "Co", "Co", "Si", "Si", "Si"], "positions_A": [[-0.249, 0.733, 19.484], [-0.246, 2.6, 21.014], [-0.244, 2.6, 17.784], [-1.862, 3.532, 19.483], [-1.866, 5.398, 21.015], [-1.867, 5.399, 17.785], [2.983, 0.733, 19.483], [2.986, 2.6, 21.013], [2.986, 2.598, 17.785], [1.369, 3.535, 19.482], [1.367, 5.4, 21.013], [1.366, 5.402, 17.777], [-0.01, -0.004, 14.528], [3.233, 1.868, 14.538], [0.006, 3.735, 14.533], [2.154, 3.731, 13.856], [-1.076, 5.602, 13.87], [-1.081, 1.866, 13.864], [1.076, 1.865, 13.078], [-2.155, 3.734, 13.079], [1.076, 5.6, 13.072], [2.155, 3.733, 11.576], [-1.078, 5.6, 11.576], [5.388, 1.867, 11.576], [1.078, 1.867, 10.776], [-2.155, 3.733, 10.776], [1.078, 5.6, 10.776], [0.0, 0.0, 9.971], [3.233, 1.867, 9.971], [0.0, 3.733, 9.971], [1.078, 1.867, 8.475], [4.311, 3.733, 8.475], [4.311, 0.0, 8.475], [0.0, 0.0, 7.682], [3.233, 1.867, 7.682], [0.0, 3.733, 7.682], [2.155, 3.733, 7.011], [-1.078, 5.6, 7.011], [5.388, 1.867, 7.011]]}}, {"contact_thickness": "12 planes", "contact_strains": [-0.0052, -0.0052], "area_A2": 36.21, "weight": 0.5, "values": {"electron_barrier_eV": 1.626, "hole_barrier_eV": 0.304, "work_function_of_slab_underside_eV": 5.223, "vacuum_level_change_on_adding_sheet_eV": 0.416, "rigid_work_of_separation_J_per_m2": 0.377, "spacing_between_outer_planes_A": 3.245}, "largest_force_eV_per_A": 0.014, "structure_from_learned_potential": {"cell_A": [[6.466, 0.0, 0.0], [-3.233, 5.6, 0.0], [0.0, 0.0, 31.181]], "symbols": ["W", "S", "Se", "W", "S", "Se", "W", "S", "Se", "W", "S", "Se", "Si", "Si", "Si", "Co", "Co", "Co", "Si", "Si", "Si", "Si", "Si", "Si", "Co", "Co", "Co", "Si", "Si", "Si", "Si", "Si", "Si", "Co", "Co", "Co", "Si", "Si", "Si", "Si", "Si", "Si", "Co", "Co", "Co", "Si", "Si", "Si"], "positions_A": [[-0.546, 0.901, 22.648], [-0.546, 2.769, 24.181], [-0.541, 2.77, 20.954], [-2.162, 3.702, 22.646], [-2.162, 5.568, 24.18], [-2.162, 5.57, 20.953], [2.688, 0.902, 22.648], [2.688, 2.768, 24.18], [2.69, 2.766, 20.953], [1.071, 3.702, 22.648], [1.071, 5.568, 24.181], [1.073, 5.568, 20.952], [-0.002, -0.004, 17.537], [3.232, 1.862, 17.538], [-0.001, 3.731, 17.537], [2.153, 3.728, 16.911], [-1.077, 5.594, 16.91], [-1.08, 1.858, 16.911], [1.077, 1.86, 16.124], [-2.157, 3.726, 16.124], [1.077, 5.594, 16.118], [2.155, 3.733, 14.613], [-1.078, 5.6, 14.613], [5.388, 1.867, 14.613], [1.078, 1.867, 13.825], [-2.155, 3.733, 13.825], [1.078, 5.6, 13.825], [0.0, 0.0, 13.036], [3.233, 1.867, 13.036], [0.0, 3.733, 13.036], [1.078, 1.867, 11.521], [4.311, 3.733, 11.521], [4.311, 0.0, 11.521], [0.0, 0.0, 10.732], [3.233, 1.867, 10.732], [0.0, 3.733, 10.732], [2.155, 3.733, 9.938], [-1.078, 5.6, 9.938], [5.388, 1.867, 9.938], [0.0, 0.0, 8.427], [3.233, 1.867, 8.427], [0.0, 3.733, 8.427], [2.155, 3.733, 7.629], [-1.078, 5.6, 7.629], [5.388, 1.867, 7.629], [1.078, 1.867, 7.0], [4.311, 3.733, 7.0], [4.311, 0.0, 7.0]]}, "structure_after_dft": {"cell_A": [[6.466, 0.0, 0.0], [-3.233, 5.6, 0.0], [0.0, 0.0, 31.181]], "symbols": ["W", "S", "Se", "W", "S", "Se", "W", "S", "Se", "W", "S", "Se", "Si", "Si", "Si", "Co", "Co", "Co", "Si", "Si", "Si", "Si", "Si", "Si", "Co", "Co", "Co", "Si", "Si", "Si", "Si", "Si", "Si", "Co", "Co", "Co", "Si", "Si", "Si", "Si", "Si", "Si", "Co", "Co", "Co", "Si", "Si", "Si"], "positions_A": [[-0.544, 0.905, 22.538], [-0.542, 2.772, 24.069], [-0.539, 2.773, 20.84], [-2.159, 3.703, 22.538], [-2.161, 5.57, 24.069], [-2.163, 5.571, 20.84], [2.69, 0.902, 22.538], [2.691, 2.769, 24.068], [2.692, 2.766, 20.84], [1.075, 3.704, 22.538], [1.074, 5.57, 24.068], [1.074, 5.57, 20.831], [-0.005, -0.001, 17.593], [3.234, 1.862, 17.593], [0.002, 3.737, 17.592], [2.153, 3.734, 16.912], [-1.076, 5.6, 16.912], [-1.078, 1.864, 16.913], [1.077, 1.866, 16.15], [-2.156, 3.733, 16.153], [1.077, 5.599, 16.142], [2.155, 3.733, 14.627], [-1.078, 5.6, 14.627], [5.388, 1.867, 14.627], [1.078, 1.867, 13.843], [-2.155, 3.733, 13.843], [1.078, 5.6, 13.843], [0.0, 0.0, 13.09], [3.233, 1.867, 13.09], [0.0, 3.733, 13.09], [1.078, 1.867, 11.544], [4.311, 3.733, 11.544], [4.311, 0.0, 11.544], [0.0, 0.0, 10.79], [3.233, 1.867, 10.79], [0.0, 3.733, 10.79], [2.155, 3.733, 10.0], [-1.078, 5.6, 10.0], [5.388, 1.867, 10.0], [0.0, 0.0, 8.485], [3.233, 1.867, 8.485], [0.0, 3.733, 8.485], [2.155, 3.733, 7.713], [-1.078, 5.6, 7.713], [5.388, 1.867, 7.713], [1.078, 1.867, 7.034], [4.311, 3.733, 7.034], [4.311, 0.0, 7.034]]}}], "notes_on_the_results": {"notes": ["the sheet is polar, so its ionisation energy and affinity are those of the side that faces the contact; on the free sheet's far side the vacuum level differs from that side's by +0.71 eV, in r²SCAN"]}, "run_times": ["starting structure from the learned potential PET-MAD, 2 runs (39 to 48 atoms): 26 to 34 s each on 16 vCPUs (AMD EPYC).", "r²SCAN+rVV10 relaxation in our DFT code, 2 runs (39 to 48 atoms): 182 to 207 s each on 16 vCPUs (AMD EPYC).", "r²SCAN+rVV10 single point in our DFT code, 2 runs (39 to 48 atoms): 109 to 245 s each on 16 vCPUs (AMD EPYC).", "r²SCAN+rVV10 single points on the whole and its two parts in our DFT code, 2 runs (39 to 48 atoms): 48 to 102 s each on 16 vCPUs (AMD EPYC)."]}